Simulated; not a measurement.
{"formula": "Tb2SnS5", "space_group": "Pbam", "property": "effective masses", "method": {"name": "r²SCAN without spin–orbit coupling or phonons, as the bare bands' conductivity masses, averaged over each edge's carriers at 300 K", "program": "Our DFT code and BoltzTraP2 26.3.1"}, "notes": ["A carrier's mass is the harmonic mean over directions.", "The distance to the next band is the least at one k-point, among the states within 0.1 eV of the edge.", "Real 4f levels, which are left out, can lie within the gap, and then take the place of a band edge.", "Coordinates of k are in the reciprocal axes of the conventional cell.", "The remaining notes are on the crystal's structure and ground state.", "Tb is calculated as trivalent, with its 4f electrons held in the core, so their moment and levels are left out. Its PAW file is pslibrary's, regenerated with an added f projector that was set by agreement with VASP.", "The ground state's values with spin–orbit coupling are our DFT code's without it, plus the changes that VASP finds in r²SCAN, since our DFT code can't add it with our PAW files that hold 4f electrons in the core."], "caution": "Some of these results are doubtful; see the notes after them.", "values": {"electron_mass_mₑ": 0.26, "electron_masses_by_direction_mₑ": {"along c": 0.19, "along b": 0.23, "along a": 0.51}, "electron_density_of_states_mass_mₑ": 0.26, "effective_density_of_conduction_states_at_300_K_per_cm3": 3.3e+18, "conduction_bottom_at": "Γ", "distance_to_the_next_conduction_band_eV": 1.09, "hole_mass_mₑ": 1.0, "hole_masses_by_direction_mₑ": {"along a": 0.61, "along b": 1.6, "along c": 1.7}, "hole_density_of_states_mass_mₑ": 1.7, "effective_density_of_valence_states_at_300_K_per_cm3": 5.5e+19, "valence_top_at": "near k = (0, 0, 0.12)", "distance_to_the_next_valence_band_eV": 0.13}, "structure": {"cell": {"a": 7.758, "b": 11.346, "c": 3.809}, "sites": [["Tb", "4g", 0.0277, 0.3268, 0], ["Sn", "2b", 0, 0, 0.5], ["S", "2d", 0, 0.5, 0.5], ["S", "4g", 0.1686, 0.0964, 0], ["S", "4h", 0.1765, 0.806, 0.5]], "relaxed_in": "r²SCAN", "starting_structure": "a measured one from the Crystallography Open Database"}, "ground_state": {"method": "r²SCAN", "program": "our DFT code", "energy_above_hull_meV_per_atom": 8, "magnetic_order_without_4f_moments": "none"}, "notes_on_the_results": {"notes": ["The gap of these bands, 0.46 eV, is well under HSE06's with spin–orbit coupling, 0.92, so a light band's mass is probably too light.", "The remaining notes are on the crystal's structure and ground state.", "In r²SCAN, a gap as narrow as this crystal's is often half the real one, or less."], "on_the_method": {"known_error": "These bands' gap is far from HSE06's, which our tests don't cover, and a light band's mass can then be off by a factor of two or more."}}, "run_times": {"this_property": ["Our DFT code, r²SCAN single point with band energies, 6 runs (16 atoms, 72 k-points): from 11 s (bands at 40 k-points) to 28 s (bands at 256 k-points) on 16 vCPUs (AMD EPYC), summing to 1.9 min.", "Our DFT code, r²SCAN single point with band energies (16 atoms, 72 k-points, bands at 1 k-point): 15 s on 4 vCPUs (AMD EPYC).", "BoltzTraP2, band interpolation and Boltzmann transport (16 atoms, 3 bands, 568 irreducible k-points): 11 s on 4 vCPUs (AMD EPYC).", "Together these used 32 vCPU-minutes."]}}